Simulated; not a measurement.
{"formula": "TlCu4F7", "space_group": "Immm", "property": "plasma frequency and Fermi velocity", "method": {"name": "r²SCAN+U (U = 3 eV on Cu)", "program": "The DFT code and BoltzTraP2 26.3.1", "known_error": "In our tests on 28 metals, its plasma frequencies missed the measured ones by 13% in the median and were mostly too high, most of all in the magnets Fe and FeSn, at 1.7 and 2.6 times the measured."}, "notes": ["BoltzTraP2 interpolated the bands from 598 irreducible k-points. The sums over the Fermi surface are at 300 K, without spin–orbit coupling. The plasma frequency is Drude's, unscreened. All electrons are taken to have one mean free path λ, which isn't calculated. Correlations that make electrons heavier are left out.", "These figures depend on the U, and this method can leave a real Mott insulator metallic.", "These are the figures of the magnetic order that is given, and can change much with that order.", "The remaining notes are on the crystal's structure and ground state.", "r²SCAN+U can choose the wrong magnetic order, or give one to a crystal that really has none."], "caution": "Some of these results are doubtful; see the notes after them.", "values": {"plasma_frequency_eV": 1.4, "rms_fermi_velocity_1e5_m_per_s": 1.54, "resistivity_times_mean_free_path_1e-16_ohm_m2": 43.9, "lowest_plasma_frequency_eV": 0.34, "highest_plasma_frequency_eV": 2.33, "resistivity_times_mean_free_path_along_best_axis_1e-16_ohm_m2": 16.0, "resistivity_times_mean_free_path_along_worst_axis_1e-16_ohm_m2": 866, "spin_polarisation_of_current_percent": -100}, "structure": {"cell": {"a": 4.183, "b": 4.702, "c": 16.181}, "sites": [["Tl", "2a", 0, 0, 0], ["Cu", "4i", 0, 0, 0.3819], ["Cu", "4j", 0.5, 0, 0.2437], ["F", "2c", 0.5, 0.5, 0], ["F", "4i", 0, 0, 0.2557], ["F", "4j", 0.5, 0, 0.1249], ["F", "4j", 0.5, 0, 0.3655]], "relaxed_in": "r²SCAN+U (U = 3 eV on Cu)", "starting_structure": "a calculated one from the Alexandria database"}, "ground_state": {"method": "r²SCAN+U", "program": "dft", "energy_above_hull_meV_per_atom": 107, "magnetic_order": "ferromagnetic", "kind_of_order_is_decided_in_this_method": false}, "notes_on_the_results": {"notes": ["The plasma frequency is 2.33 eV along a, 0.59 along b and 0.34 along c, with a root mean square of 1.40.", "The resistivity times λ is 16.0 × 10⁻¹⁶ Ω m² along a, 208 along b and 866 along c, with a harmonic mean of 43.9.", "The mean plasma frequency is 0.00 eV for the majority spin and 1.40 eV for the minority spin, which add in squares. In these sums the two spins have 0.00 and 0.42 states per eV and atom. With one relaxation time, the current's spin polarisation is 100%, in favour of the minority spin.", "Its free electrons move almost only along one direction. Such a metal often opens a gap by a Peierls distortion, which needs a larger cell or less symmetry than the relaxation allows.", "The remaining notes are on the crystal's structure and ground state.", "The crystal's relaxation began in space group Imm2 with 12 atoms in the primitive cell, and ended within 0.03 Å of the higher symmetry of space group Immm.", "The lowest calculated mixture of competing phases rests on the fitted energy of Cu, with which that metal's compounds are usually off by 0.1 eV for each of its atoms, and seldom by over 0.3. Alloys and other metal-rich compounds of Cu are left out in r²SCAN+U, and one of them might lower the mixture.", "The magnetic order is undecided, since the lowest states are too close to rank with confidence.", "The crystal comes out as a metal with its U, which suits insulators: a U favours moments, and an order of charges or orbitals that would open a gap can be missed."]}, "run_times": {"this_property": ["r²SCAN+U single point with band energies, 6 runs (12 atoms, 576 k-points, spin-polarised): from 35 s (bands at 93 k-points) to 2.3 min (bands at 320 k-points) on 16 vCPUs (Intel Xeon), summing to 8.6 min.", "BoltzTraP2, band interpolation and Boltzmann transport, 3 runs (12 atoms, 4 bands): from 5 s (93 irreducible k-points) to 7 s (598 irreducible k-points) on 4 vCPUs (Intel Xeon), summing to 17 s.", "Together these used 2.3 vCPU-hours."]}}